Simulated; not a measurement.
{"step": "Al(acac)(CH3)* → Al(CH3)* + acac*", "abbreviations": {"acac": "acetylacetonate, C5H7O2"}, "face": "Ru(0001)", "about": "Part of a network of reactions for the thermal atomic layer deposition of Ru on itself. The slab was cut from the crystal at rev-vdW-DF2's lattice (a = 2.711, c = 4.276 Å), and is 6.4 Å thick, with its lowest 50% of atoms held. In rev-vdW-DF2's tests of this slab with Cl, CO and an adatom, a finer k-mesh than the energies' moved an energy of adsorption by up to 0.01 eV (0.5%), a wider cell (where the site was the same) by 0.01 eV (0.6%), and more held layers by 0.07 eV (3.3%), where the percentages are of those energies' mean size.", "method": "Plane-wave PAW DFT in our DFT code. rev-vdW-DF2 made the structures and vibrations, from starts that learned potentials proposed, and r²SCAN+rVV10, optB88-vdW and RPBE are single points on those structures. optB88-vdW is close kin to rev-vdW-DF2, so their agreement shows little, and RPBE has no dispersion, so it binds large fragments too weakly. A star marks what is adsorbed. Each fragment is alone in its cell on a clean face, where a film that grows is crowded and rough. Energies are electronic, with no zero-point energy unless they say so. The slab is Ru64, with its lowest 32 atoms held, in a cell of 1.02 nm² by 25 Å, with a dipole correction. Its k-mesh is 2×2 shifted for structures and 3×3 shifted for energies, which are extrapolated from a Gaussian smearing of 0.2 eV. Each energy had a search for lower electronic states. rev-vdW-DF2's also tested for a magnet, and the other methods have spin only where it found one. Wavenumbers are with the slab held still, so by the reduced mass the stretch of a bond to one of its atoms is too low, by up to about half where that atom is much the lighter. Reactants and products are each at their lowest found, and apart, from runs that aren't among those timed here. Atoms count as bonded within 1.22 times the sum of their covalent radii plus 0.1 Å, and hollows of different stacking aren't told apart.", "search": "The learned potential PET-MAD began 32 scans, and refined the lowest, which it also tried at 24 other places. Another learned potential climbed from 32 copies of the lowest tops. DFT tried 4 of the lowest paths, and a lower one may exist. Moves between sites and conformers are taken to be faster than the step. One calculator jumped between all these structures, which is the likely cause of any warning on its trajectory's energy.", "known_errors": ["Against 15 barriers of small molecules on Ru, Rh, Ir and NiAl, derived from measurements (three are those of functionals that match molecular beams, one of them RPBE), the mean absolute error was 0.41 eV (46% of the mean size) in rev-vdW-DF2, 0.50 (55%) in r²SCAN+rVV10, 0.35 (39%) in optB88-vdW and 0.16 (18%) in RPBE. On average rev-vdW-DF2 put the 7 from the gas 0.56 eV (77%) too low, the 5 splittings on the surface 0.29 eV (31%) too low and the 3 recombinations 0.28 eV (22%) too high. In rev-vdW-DF2, 29 differences between them of over 0.2 eV (0.87 on average) were 58% off, and 86% had the right sign. So rev-vdW-DF2 missed our pass mark (0.2 eV and 25%, with differences under 50% off and 85% right in sign). RPBE met it. Trends between faces are barely tested. No measured case had a halogen, a precursor or a large ligand, or was on Mo or a silicide.", "In all 26 whole reactions that were checked against tabulated enthalpies (of metal halides, carbonyls and RuO₄), all four methods put the way from the gaseous precursor to the film too far uphill, by a mean 1.6 to 1.9 eV a molecule (47% to 57% of the mean size). Their spread doesn't show this error, and how it's shared among the steps is unknown.", "A random 162 steps were searched again on PET-MAD alone, about three times as hard and from another seed. In rev-vdW-DF2 its top was over 0.1 eV lower (about 14% of a typical barrier) in 24, and that much higher in 11. Only 10 of the lower ones were converged saddles that lead to the products, and those were at most 0.5 eV lower.", "As a test of the program alone, VASP made r²SCAN+rVV10 single points on the same structures for 1099 steps of smaller fragments without spin. Its barriers differed from our DFT code's by a mean 0.004 eV (0.6% of their mean size), and by at most 0.03."], "outcome": "The top is a saddle that was converged on DFT's forces, with a negative curvature along its mode. DFT relaxations from its two sides gave the structures before and after it. Those could stop at 0.05 eV/Å, so either may be a shelf and no true minimum.", "top_above_the_reactants_eV": {"rev-vdW-DF2": 1.17, "r²SCAN+rVV10": 1.14, "optB88-vdW": 1.29, "RPBE": 1.17, "range": "0.15 eV, 13% of their mean size (0.15 eV without RPBE)"}, "reaction_energy_eV": {"rev-vdW-DF2": 0.87, "r²SCAN+rVV10": 0.94, "optB88-vdW": 0.96, "RPBE": 0.75, "range": "0.21 eV, 24% of their mean size (0.09 eV without RPBE)", "signs": "agree"}, "rates": {"about": "By transition-state theory, at kT/h over the highest in free energy of the top and the two sides, with no tunnelling, diffusion or count of equivalent paths. Where two fragments meet, a constant is per site, and is to be multiplied by both coverages. The adsorbate's atoms vibrate harmonically on a rigid slab, with imaginary modes and those under 50 cm⁻¹ raised to that, which understates the entropy of what is loosely bound.", "°C": [200, 300, 400], "forward": {"rev-vdW-DF2_zero_point_change_to_the_top_eV": -0.09, "rev-vdW-DF2_prefactor_over_the_top_at_300_°C_per_s": "3.0e+13", "log10_rate_constant_per_s": {"rev-vdW-DF2": [1.9, 4.0, 5.5], "r²SCAN+rVV10": [2.3, 4.3, 5.7], "optB88-vdW": [0.7, 3.0, 4.6], "RPBE": [1.9, 4.0, 5.4], "range": [1.6, 1.3, 1.1], "range_without_RPBE": [1.6, 1.3, 1.1]}}, "backward": {"rev-vdW-DF2_zero_point_change_to_the_top_eV": -0.07, "rev-vdW-DF2_prefactor_over_the_top_at_300_°C_per_s": "5.3e+12", "log10_rate_constant_per_s": {"rev-vdW-DF2": [10.2, 10.6, 11.0], "r²SCAN+rVV10": [11.3, 11.6, 11.8], "optB88-vdW": [10.0, 10.5, 10.8], "RPBE": [8.9, 9.6, 10.1], "range": [2.4, 2.0, 1.7], "range_without_RPBE": [1.3, 1.1, 1.0]}}}, "in_rev-vdW-DF2": {"apart": {"Al(acac)(CH3)*": "Al to 3 Ru; C to 1 Ru (×3); O to 1 Ru (×2)", "Al(CH3)*": "Al to 3 Ru", "acac*": "C to 1 Ru (×2); O to 2 Ru (×2); C to 2 Ru"}, "along_the_path": {"before": {"eV_against_the_top_on_the_structures_mesh": -1.08, "parting_Al1–O11_Å": 1.87, "bonded": "Al to 3 Ru; C to 1 Ru (×4); O to 1 Ru (×2); H to 1 Ru"}, "top": {"eV_against_the_top_on_the_structures_mesh": 0.0, "parting_Al1–O11_Å": 2.87, "bonded": "Al to 3 Ru; H to 1 Ru (×2); O to 1 Ru (×2); C to 1 Ru"}, "after": {"eV_against_the_top_on_the_structures_mesh": -0.01, "parting_Al1–O11_Å": 3.25, "bonded": "Al to 3 Ru; H to 1 Ru (×2); O to 1 Ru (×2); C to 1 Ru"}}, "at_the_top": {"bonds_to_the_slab_Å": {"Al1–Ru(s)": [2.49, 2.5, 2.84], "H9–Ru(s)": [1.99], "O11–Ru(s)": [2.09], "C12–Ru(s)": [2.2], "H17–Ru(s)": [1.94], "O19–Ru(s)": [2.06]}, "own_bonds_Å": {"Al1–C2": 1.96, "C6–H9": 1.15, "C6–C10": 1.5, "C10–O11": 1.31, "C10–C12": 1.44, "C12–C14": 1.45, "C14–C15": 1.5, "C15–H17": 1.16, "C14–O19": 1.31}, "bader_charge_e": 0.25, "bader_charges_e": {"Al1": 1.76, "C2": -0.72, "C6": -0.04, "C10": 0.67, "O11": -1.1, "C12": -0.13, "C14": 0.67, "C15": -0.05, "O19": -1.06}, "work_function_eV": {"clean": 5.3, "with_it": 4.19}, "d_band_centre_of_the_bonded_atoms_when_clean_eV": -1.46, "largest_move_of_a_slab_atom_Å": 0.07, "wavenumbers_cm-1": "54i 65 71 79 84 106 112 142 143 166 208 224 242 249 302 314 327 368 407 453 509 583 602 623 626 640 786 867 885 946 956 980 989 1121 1152 1167 1255 1277 1325 1346 1377 1382 1391 1394 1410 1470 1487 2253 2360 2932 2942 2950 3014 3018 3044 3047 3063", "structure_Å": "Al1 0.00 0.00 2.02; C2 -0.02 0.02 3.98; H3 0.92 0.44 4.38; H4 -0.85 0.64 4.34; H5 -0.14 -1.00 4.39; C6 1.11 4.94 2.67; H7 1.58 4.40 3.50; H8 0.89 5.98 2.95; H9 1.98 4.95 1.93; C10 -0.10 4.16 2.22; O11 0.05 2.87 2.11; C12 -1.38 4.82 2.24; H13 -1.39 5.83 2.66; C14 -2.66 4.14 2.18; C15 -3.87 4.90 2.63; H16 -4.39 4.30 3.40; H17 -4.74 4.99 1.87; H18 -3.65 5.91 2.99; O19 -2.77 2.84 2.07; Ru(s) 0.00 -2.01 0.02; Ru(s) -1.40 0.29 -0.02; Ru(s) 1.43 0.30 0.00; Ru(s) 1.40 5.04 0.03; Ru(s) 0.02 2.64 0.03; Ru(s) -1.34 5.04 0.05; Ru(s) -4.09 5.05 0.04; Ru(s) -2.72 2.64 0.02"}}, "run_times": ["a search for a fragment's poses with the learned potential PET-MAD (83 atoms): 497 s on 16 vCPUs (AMD EPYC).", "a search for a step's saddles with the learned potential PET-MAD (83 atoms): 1,276 s on 16 vCPUs (AMD EPYC).", "rev-vdW-DF2 search for a saddle and its ends in our DFT code, with the learned potential PET-MAD choosing the steps, 2 runs (83 atoms): 425 to 1,090 s each on 16 vCPUs (AMD EPYC).", "rev-vdW-DF2 relaxation of a slab in our DFT code (64 atoms): 29 s on 16 vCPUs (AMD EPYC).", "rev-vdW-DF2 single point on a slab in our DFT code, with a search for lower electronic states, 3 runs (64 to 83 atoms): 18 to 1,031 s each on 16 vCPUs (AMD EPYC, Intel Xeon).", "r²SCAN+rVV10 single point on a slab in our DFT code, with a search for lower electronic states, 2 runs (64 to 83 atoms): 115 to 717 s each on 16 vCPUs (AMD EPYC, Intel Xeon).", "optB88-vdW single point on a slab in our DFT code, with a search for lower electronic states, 2 runs (64 to 83 atoms): 35 to 50 s each on 16 vCPUs (AMD EPYC).", "RPBE single point on a slab in our DFT code, with a search for lower electronic states, 2 runs (64 to 83 atoms): 31 to 88 s each on 16 vCPUs (AMD EPYC, Intel Xeon).", "searches for saddles and their ends with a learned potential, and not DFT (83 atoms): 25 s on one shared H100.", "rev-vdW-DF2 force constants of an adsorbate by finite differences in our DFT code, 4 runs (83 atoms): 463 to 1,075 s each on 16 vCPUs (AMD EPYC, Intel Xeon)."]}